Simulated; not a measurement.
{"formula": "Ag4InBi", "space_group": "F-43m", "property": "orbital make-up of the electronic states", "method": {"name": "r²SCAN, with Löwdin's projections of the states", "program": "our DFT code", "known_error": "In our tests on 61 crystals, our DFT code and VASP agreed within 0.05 eV on a centre and 1 point on a share nine times in ten, but another choice of orbitals often changes a share by 10 to 60% of itself, and typically moves a centre by 0.1 eV, or by 0.3 for an early metal's d and 0.7 for a metal's p."}, "notes": ["Our DFT code projects the states on free atoms' orbitals, made orthogonal by Löwdin's method, and our own script averages over energy, so counts and shares are approximate.", "A shell's centre is the mean energy of the middle 80% of its filled states, over all its element's atoms, and its marks are the means around their 10% and 90% points. Its count includes its share of the bonds, so a formally empty shell has one too.", "Energies are from the Fermi level, and states are counted down to −12 eV, or −17 for In 5s, In 5p, Bi 6s and Bi 6p. A shell may have gaps between its marks, so its centre is a mean and needn't be a level. Weight in a distant band can pull a mark far out, and the centre too.", "Densities of states are of both spins, and are converged to about 5%, except beside narrow peaks and in dips. Those at the Fermi level are averaged over about 0.1 eV, so beside a steep edge they take in its tail.", "The rest of the states lies in shells that aren't named, such as most elements' outer s, or in no orbital, as between the atoms. Most metals' empty p shells aren't projected on, so their neighbours' counts and shares take in part of that weight.", "These states are calculated without spin–orbit coupling, which would split Bi 6p and In 5p."], "values": {"filled_shells": {"Ag 4d": {"electrons_per_atom": 9.8, "centre_eV": -4.8, "lower_mark_eV": -6.0, "upper_mark_eV": -3.6}, "In 5s": {"electrons_per_atom": 1.6, "centre_eV": -4.75, "lower_mark_eV": -7.1, "upper_mark_eV": -0.8}, "In 5p": {"electrons_per_atom": 2.0, "centre_eV": -3.29, "lower_mark_eV": null, "upper_mark_eV": -0.7}, "Bi 6s": {"electrons_per_atom": 1.9, "centre_eV": -10.79, "lower_mark_eV": -11.7, "upper_mark_eV": -3.8}, "Bi 6p": {"electrons_per_atom": 3.3, "centre_eV": -3.12, "lower_mark_eV": -6.4, "upper_mark_eV": -0.7}}, "states_at_the_fermi_level_per_eV_per_atom": 0.29, "mean_states_per_eV_per_atom_in_ranges_from_the_fermi_level": {"−1.5 to 0 eV": 0.34, "−0.3 to 0 eV": 0.25, "0 to 0.3 eV": 0.29, "0 to 1.5 eV": 0.29}, "shares_at_the_fermi_level_percent": {"Bi 6p": 28, "In 5p": 16, "Ag 4d": 8, "In 5s": 7, "Bi 6s": 3, "the rest": 39}, "states_at_the_fermi_level_per_eV_per_atom_of_its_element": {"Ag 4d": 0.034, "In 5s": 0.12, "In 5p": 0.28, "Bi 6s": 0.044, "Bi 6p": 0.49}}, "structure": {"cell": {"a": 7.941}, "sites": [["Ag", "16e", 0.6252, 0.6252, 0.6252], ["In", "4a", 0, 0, 0], ["Bi", "4c", 0.25, 0.25, 0.25]], "relaxed_in": "r²SCAN", "starting_structure": "a calculated one from the Alexandria database"}, "ground_state": {"method": "r²SCAN", "program": "our DFT code", "energy_above_hull_meV_per_atom": 95, "magnetic_order": "none"}, "notes_on_the_results": {"notes": ["Part of In 5p lies far down, among the s bands, which pull its lower mark down to −8.3 eV, so that isn't given as a value.", "Within 1.5 eV of the Fermi level the density of states, per eV and atom and averaged over about 0.1 eV, is highest (0.48) at the lower end of that range. Within 1.5 eV of the Fermi level it is lowest (0.22) at −1.05 eV."]}, "run_times": {"this_property": ["Our DFT code, r²SCAN single point with density of states (6 atoms, 8×8×8 k-mesh, 14×14×14 k-mesh for the density of states): 43 s on 4 vCPUs (Intel Xeon)."]}}